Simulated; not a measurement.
{"formula": "BaSb2O6", "space_group": "P-31m", "property": "orbital make-up of the electronic states", "method": {"name": "r²SCAN, with Löwdin's projections of the states", "program": "our DFT code", "known_error": "In our tests on 61 crystals, our DFT code and VASP agreed within 0.05 eV on a centre and 1 point on a share nine times in ten, but another choice of orbitals often changes a share by 10 to 60% of itself, and typically moves a centre by 0.1 eV, or by 0.3 for an early metal's d and 0.7 for a metal's p."}, "notes": ["Our DFT code projects the states on free atoms' orbitals, made orthogonal by Löwdin's method, and our own script averages over energy, so counts and shares are approximate.", "A shell's centre is the mean energy of the middle 80% of its filled states, over all its element's atoms, and its marks are the means around their 10% and 90% points. Its count includes its share of the bonds, so a formally empty shell has one too.", "What a shell has below the lowest energy that is counted, as in the 2s bands of N, O and F, is left out, so its count can be short.", "Energies are from the valence-band top, and states are counted down to −12 eV, or −17 for Ba 5p and Sb 5s. A shell may have gaps between its marks, so its centre is a mean and needn't be a level. Weight in a distant band can pull a mark far out, and the centre too.", "The shares of the highest filled and the lowest empty state are means over any states that are degenerate with them. Those within 0.3 eV can differ, since a flatter band nearby can outweigh that state.", "The empty d shell of Ba is projected on for the shares, and not for the counts.", "The d shell of Ba is wide enough to take in part of the neighbours' states, so its weight in the filled states can be too high.", "These states are calculated without spin–orbit coupling, which would split Ba 5p and Sb 5p.", "The remaining notes are on the crystal's structure and ground state.", "The gap in r²SCAN is typically 20 to 30% too narrow, by our tests."], "caution": "Some of these results are doubtful; see the notes after them.", "structure": {"cell": {"a": 5.323, "c": 5.807}, "sites": [["Ba", "1a", 0, 0, 0], ["Sb", "2d", "1/3", "2/3", 0.5], ["O", "6k", 0.3851, 0, 0.6928]], "relaxed_in": "r²SCAN", "starting_structure": "a measured one from the Crystallography Open Database"}, "values": {"filled_shells": {"Ba 5p": {"electrons_per_atom": 6.0, "centre_eV": -9.54, "lower_mark_eV": -9.6, "upper_mark_eV": -8.5}, "Sb 5s": {"electrons_per_atom": 0.7, "centre_eV": -7.18, "lower_mark_eV": -8.6, "upper_mark_eV": -5.7}, "Sb 5p": {"electrons_per_atom": 1.1, "centre_eV": -3.76, "lower_mark_eV": -4.8, "upper_mark_eV": -2.3}, "O 2p": {"electrons_per_atom": 5.1, "centre_eV": -1.65, "lower_mark_eV": -5.0, "upper_mark_eV": -0.2}}, "shares_within_0.3_eV_of_the_valence_band_top_percent": {"O 2p": 96, "Ba 5d": 1, "the rest": 3}, "shares_within_0.3_eV_of_the_conduction_band_bottom_percent": {"Sb 5s": 28, "O 2p": 25, "the rest": 46}, "shares_of_the_highest_filled_state_percent": {"O 2p": 96, "the rest": 3}, "shares_of_the_lowest_empty_state_percent": {"Sb 5s": 27, "O 2p": 22, "the rest": 51}}, "ground_state": {"method": "r²SCAN", "program": "our DFT code", "energy_above_hull_meV_per_atom": 0, "magnetic_order": "none"}, "notes_on_the_results": {"notes": ["The highest energy at which Ba 5p holds most of the states is −9.38 eV, and the next band begins 0.60 eV above that.", "The rest of the states lies in shells that aren't named, such as most elements' outer s, or in no orbital, as between the atoms. At the conduction-band bottom it is so large that the named shells are a poor description. Most metals' empty p shells aren't projected on, so their neighbours' counts and shares take in part of that weight.", "The remaining notes are on the crystal's structure and ground state.", "Learned potentials relaxed some other structures of this formula and put them higher, and DFT didn't calculate them, so one may still be lower."]}, "run_times": {"this_property": ["Our DFT code, r²SCAN single point with density of states, 2 runs (9 atoms, 180 k-points, 1,440-point k-mesh for the density of states): 10 to 21 s each on 16 vCPUs.", "Of these, the runs added for the analysis of the shells used 5.6 vCPU-minutes.", "Of these, the runs added for the analysis of the band edges used 2.7 vCPU-minutes."]}}